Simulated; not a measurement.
{"formula": "Pd7AgP2", "space_group": "I4/mmm", "property": "optical response and colour of a metal", "method": {"name": "r²SCAN", "program": "dft", "known_error": "In our tests on 21 metals, its reflectance near 633 nm missed the measured one by 4 percentage points in the median, but by 19 to 28 in copper, TiN and AuAl₂, and in an earlier test by 38 in VN."}, "notes": ["The spectrum is that of independent particles, without local fields or spin–orbit coupling. The free electrons' damping isn't calculated, but taken as 0.1 eV. The transitions between bands are smeared by 0.1 eV, and their lifetimes, which would smooth peaks and dips, are left out.", "A reflectance is a flat surface's at normal incidence, and the colour is that of its mirror reflection in daylight. They and ε are means over polarisations. The film is free-standing and has that mean ε, and the sunlight is AM1.5G. The sphere is far smaller than the wavelength, and a value for a range is a mean over photon energy.", "The lowest plasmon is taken as the first energy at which ε₁ rises through zero with an ε₂ under 2, or under 5 if that zero is sharp."], "values": {"unscreened_plasma_energy_of_free_electrons_eV": 4.21, "least_unscreened_plasma_energy_over_polarisations_eV": 4.11, "polarisation_of_plasmon_and_onset": "none, as they are those of the mean ε", "lowest_plasmon_eV": null, "interband_onset_eV": null, "reflectance_percent": {"450 nm": 48, "550 nm": 50, "633 nm": 54, "650 nm": 55}, "permittivity_at_633_nm": {"ε1": -3.4, "ε2": 15}, "interband_ε2": {"0.5 eV": 85, "0.75 eV": 45, "1 eV": 36, "1.25 eV": 32, "1.5 eV": 19, "2 eV": 15, "3 eV": 13, "5 eV": 5.5}, "plasmonic_quality_−ε1/ε2_at_633_nm": 0.23, "colour_CIELAB": {"L*": 76, "a*": 3, "b*": 2, "C*": 4}, "sunlight_absorbed_by_an_opaque_piece_percent": 39, "daylight_through_a_10_nm_film_percent": 31, "width_of_hyperbolic_range_eV": 0.0, "absorption_of_a_small_sphere_in_water_um2_per_um3": {"400 to 700 nm": 19, "700 to 1350 nm": 5.6}, "mean_interband_ε2_from_800_to_2500_nm": 39}, "structure": {"cell": {"a": 3.954, "c": 19.572}, "sites": [["Pd", "2a", 0, 0, 0], ["Pd", "4d", 0, 0.5, 0.25], ["Pd", "8g", 0, 0.5, 0.1059], ["Ag", "2b", 0, 0, 0.5], ["P", "4e", 0, 0, 0.1712]], "relaxed_in": "r²SCAN", "starting_structure": "a calculated one from the Alexandria database"}, "ground_state": {"method": "r²SCAN", "program": "dft", "energy_above_hull_meV_per_atom": 53, "magnetic_order": "none"}, "notes_on_the_results": {"notes": ["The free electrons' plasma energy is 4.21 eV (4.1 across c and 4.4 along c). The mean ε₁ first rises through zero at 6.25 eV, but with an ε₂ of 3.8 that is too damped to count as a plasmon. With such a loss a zero counts only if its width is under a fifth of its energy, and this one's width is more than that energy. The mean ε has no plasmon up to 24 eV.", "The mean ε₂ of the transitions between bands is already over 1 at 0.3 eV, the lowest energy that is looked at, so no onset is given.", "At 633 nm, depending on the polarisation, it reflects 56% across c and 51% along c, a contrast of 5 points.", "The absorption of a small sphere of it in water has no strong, clear peak between 0.5 and 5 eV, but rises to 78 μm² per μm³ by 5 eV. The sphere's plasmon needs ε₁ near −3.5 and a small ε₂.", "From 6.04 eV to 6.45 eV, ε₁ is negative for one polarisation and positive for another, and that is the widest of several such stretches. But to count as hyperbolic it has to be larger in size than ε₂ in both, and no such range is 0.05 eV wide. Within that stretch it comes nearest at 6.35 eV, where ε is 0.27 + 3.8i across c and −0.25 + 3.6i along c."]}, "run_times": {"this_property": ["r²SCAN single point with independent-particle optics (10 atoms, 512 k-points, 161 bands, k·p interpolation between the k-points): 4.3 min on 4 vCPUs (Intel Xeon)."]}}